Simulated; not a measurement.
{"formula": "La4In3Ga", "space_group": "P4/mmm", "property": "relaxed structure and formation energy", "method": {"name": "r²SCAN", "program": "dft", "known_error": "On alloys and other crystals with few anions or none in our tests, it missed measured formation enthalpies by 0.05 eV per atom and volumes by 1.5% on average. Its competing phases and elements may have used any of our builds. Put on one zero, their energies agreed within 0.13 meV per atom in nine of ten, but about one magnetic run in fifty ended in another state."}, "notes": ["DFT took every step of the relaxation. No distortion of lower symmetry was looked for, except any that an order of spins or orbitals brings, so the crystal may be unstable against one.", "The hull is built from a list of measured and predicted phases of these elements, in the same method. Most of those were relaxed by a learned potential and then loosely by DFT, which in a few left the potential's cell as it was.", "The states at the Fermi level are averaged over about 0.1 eV.", "A label such as La1 counts that element's sites, in the structure's order.", "The formation energy is relative to double hcp La, tetragonal In and α-Ga."], "caution": "Some of these results are doubtful; see the notes after them.", "structure": {"cell": {"a": 3.89, "c": 15.821}, "sites": [["La", "2g", 0, 0, 0.1289], ["La", "2g", 0, 0, 0.3853], ["In", "1c", 0.5, 0.5, 0], ["In", "2h", 0.5, 0.5, 0.2567], ["Ga", "1d", 0.5, 0.5, 0.5]], "relaxed_in": "r²SCAN", "before_relaxation": {"source": "a calculated one from the Alexandria database", "space_group": "P4/mmm", "cell": {"a": 3.885, "c": 15.859}, "sites": [["La", "2g", 0, 0, 0.1283], ["La", "2g", 0, 0, 0.3857], ["In", "1c", 0.5, 0.5, 0], ["In", "2h", 0.5, 0.5, 0.2561], ["Ga", "1d", 0.5, 0.5, 0.5]]}}, "values": {"formation_energy_eV_per_atom": -0.633, "energy_above_hull_meV_per_atom": 35, "cohesive_energy_eV_per_atom": 3.85, "band_gap_eV": 0.0, "states_at_fermi_level_per_eV_per_atom": 0.42, "unenhanced_sommerfeld_coefficient_mJ_per_K2_per_mol_of_atoms": 0.99, "density_g_per_cm3": 6.73, "volume_Å3_per_atom": 29.92, "magnetic_order": "none", "dimensions_of_bonding": 3, "is_polar": false, "nearest_neighbours_Å": {"La–Ga": 3.3, "La–In": 3.41}, "neighbours": {"La1": "8 In (4 at 3.41 and 4 at 3.42 Å) and 4 La at 3.89 Å", "La2": "4 Ga at 3.30 Å, 4 In at 3.42 Å and 5 La (1 at 3.63 and 4 at 3.89 Å)", "In1": "8 La at 3.42 Å", "In2": "8 La (4 at 3.41 and 4 at 3.42 Å)", "Ga": "8 La at 3.30 Å [cube]"}, "shortest_distances_of_other_pairs_Å": {"In–Ga": 3.85, "In–In": 3.89, "Ga–Ga": 3.89}, "lowest_mixture_of_other_formulas": [{"formula": "LaIn", "space_group": "I4/mmm", "share_of_atoms": 0.75, "formation_energy_eV_per_atom": -0.66, "structure_is_from": "our own calculations"}, {"formula": "LaGa", "space_group": "Cmcm", "share_of_atoms": 0.25, "formation_energy_eV_per_atom": -0.69, "structure_is_from": "the Materials Project"}], "energy_above_that_mixture_meV_per_atom": 35}, "notes_on_the_results": {"notes": ["Started from a learned potential's guess instead, DFT relaxes the crystal into another form, which isn't clearly lower.", "Another structure of this formula, one built by analogy with a form of La₄GaSi₃, in space group Pmm2, lies 5 meV per atom below the crystal. That structure has a formation energy of −0.638 eV per atom and 32.0 Å³ per atom, and is listed with 8 atoms in its primitive cell. On its own mesh of k-points, that structure's gap is zero in r²SCAN.", "The relaxed crystal is itself among the listed phases, one from Alexandria.", "No lower state came from starting with parallel or opposed spins."]}, "run_times": {"relaxation_and_ground_state": ["The learned potential PET-MAD, first guess at the structure, which DFT may not use (8 atoms): 19 s on 4 vCPUs (AMD EPYC).", "r²SCAN single point, 21 runs: from 9 s (8 atoms, 196 k-points, light settings) to 48 s (8 atoms, 128 k-points, spin-polarised, light settings) on 4 vCPUs (AMD EPYC), summing to 6.9 min.", "r²SCAN single point, 6 runs (16 atoms, spin-polarised, light settings): from 7 s (98 k-points) to 15 s (128 k-points) on 16 vCPUs (AMD EPYC), summing to 62 s.", "r²SCAN relaxation, 3 runs (8 atoms): from 9 s (64 k-points, 2 steps) to 30 s (162 k-points, 7 steps) on 4 vCPUs (AMD EPYC), summing to 60 s.", "r²SCAN single point with band energies (8 atoms, 196 k-points, bands at 111 k-points): 8 s on 16 vCPUs (AMD EPYC).", "Together these used 52 vCPU-minutes."]}}